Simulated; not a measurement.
{"title": "Selective deposition: the packing of a layer of AcOH [acetic acid] on amorphous SiO₂ with 4.1 OH per nm²", "series": [{"series": "Selective deposition: a layer of AcOH [acetic acid] on each surface", "what_changes": "the surface"}, {"series": "Selective deposition: a layer of each inhibitor on amorphous SiO₂ with 4.1 OH per nm²", "what_changes": "the inhibitor"}], "layer": "a layer of C₂H₃O₂ from AcOH, held by O–Si bonds, in place of some of the face's OH", "equation": "AcOH + OH* → C₂H₃O₂* + H₂O", "notation": "A star marks what is bound to the surface.", "method": {"slab": "The slab was cut from a glass that the learned potential PET-MAD-S 1.6 quenched from the melt, and that r²SCAN+rVV10 relaxed to zero stress. Its lower part is held, and the cut bonds there are capped with H or OH. That potential chose which silanols to condense, and annealed the top, and r²SCAN+rVV10 then chose among several forms. For this record DFT relaxed all but the 34 held atoms of the slab's 101 (Si₂₉H₁₂O₆₀), in a periodic cell of 12.05 by 12.04 Å at 91° (1.45 nm²) that is 27.5 Å high.", "dft": "Plane-wave PAW DFT, with a cutoff of 540 eV (around which the plane waves fade out), the Γ point alone, Gaussian smearing of 0.01 eV and a dipole correction. Each gas is one molecule in a box, at the same cutoff. Structures were converged on r²SCAN+rVV10's own forces, nearly always to 0.04 eV/Å, and to 0.1 unless a doubt says otherwise, by our optimiser, in which a learned potential only chooses the next point. Each energy is then a single point with a search for lower electronic states, magnetic ones included. The values in HSE06-D3(BJ), optB88-vdW, rev-vdW-DF2 and ωB97M-V are such single points on r²SCAN+rVV10's structures, and not those methods' own minima or saddles.", "form": "Its form is the product of a first reaction on the clean face: condensation of its O–H with the face's O–H group. Our rule on r²SCAN+rVV10's rates picked it as the likeliest to last, of the forms that were calculated.", "search": "Molecules were added one at a time, from 477 starts in all, which the potential PET-MAD (PET-MAD-S 1.6, learned from r²SCAN without spin), with D3(BJ) added, relaxed and ranked. In that search each took the lowest site that was left, and the earlier ones kept theirs, though DFT may have preferred other sites at each coverage. The best were also annealed from 450 K with a second learned potential. At each listed coverage DFT took a few steps from the best few of each search, and relaxed the lowest. A lower packing may exist."}, "known_errors": ["This method's transition states missed our check against measurements: r²SCAN+rVV10 put 18 of 19, mostly of small molecules on silicon and metals, lower against the gas than experiments do, and was off by 0.38 eV on average (76% of their mean size, or 3.7 decades in a rate at 250 °C), and rev-vdW-DF2 by 0.30 eV (59%). A second check judged r²SCAN+rVV10's mean errors by pass marks that we fixed beforehand. Its measurements are mostly of small molecules, and its desorptions mostly of weakly bound ones, near 200 K. The 55 free-energy barriers to desorption from metals were 22% off, mostly too high, which passes, but is no better than guessing one value for all (rev-vdW-DF2 was 30% off, mostly too low, and misses). Without Au and Ag r²SCAN+rVV10's error is 32%, which would miss. The 31 on bare oxides and graphite were 18% off, which passes (rev-vdW-DF2 was 29% off, and misses). The 20 prefactors of desorption were 1.5 decades off, mostly too high, which only just passes, but is no better than guessing one value for all. The 16 free-energy barriers to a first reaction on metals were 26% off, mostly too low, which misses (rev-vdW-DF2 was 26% off, mostly too low, and misses). The 14 free-energy barriers to a layer's decomposition on metals were 51% off, mostly too high, which misses, and is no better than guessing one value for all (rev-vdW-DF2 was 50% off, and misses). The worst was four times too high, in a perfect layer that left its fragments no free site, and 3 more layers gave no value. The 10 chances that a precursor reacts at a collision were 4.2 decades off, too high in 8, which misses, and is no better than guessing one value for all (rev-vdW-DF2 was 4.0 decades off, too high in 8, and misses). About half of those references are our estimates from the dose that saturates a face, whereas the calculation is for its best site. The 12 chances that H₂ or CH₄ reacts at a collision with a metal were 1.6 decades off, too high in 12, which passes (rev-vdW-DF2 was 1.0 decades off, too high in 10, and passes). The 43 full layers' densities were 27% off, which misses. On metals the outcome was right for 42 of 43 molecules that react on heating, and 18 of 27 that leave whole, which misses. Another 5 of its slowest cases hadn't ended. No rate was checked for a precursor of Mo, Ru or Hf, on a native oxide, or for any precursor on a layer.", "Of 30 random early layers that were searched again, twice as hard and from another seed, 28 (nine on conductors) were compared in r²SCAN+rVV10, as the other two had since been given another form. The full layer's count changed in 10 (36%), by one molecule in seven and by two in three, so its density is rough. At the same coverage the mean energy of adding moved by 0.05 eV on average (4% of its mean size), either way. The first molecule's moved by over 0.1 eV in five, and by 0.69 eV (32%) at most.", "This is one patch of 1.5 nm² of one glass, whose sites differ from each other and from other patches'. It has strained small rings, and hollows about 5 Å deep.", "Every molecule takes one form, that of the first on the clean face, and counts only if it lies about as close to the face as that. Later reactions, such as further bonds to the face or cross-links, are left out, as are the barriers to adding each molecule. The cell holds a whole number of molecules, so the density comes in steps of 0.69 per nm². A real layer has disorder and gaps that so small a cell can't show.", "Energies are electronic ones, extrapolated to no smearing, with no zero-point, thermal or entropy terms and no spin–orbit coupling. They hold for this slab and coverage, and the slab's size wasn't varied for this case.", "These are calculated steps on ideal slabs, and no forecast of whether or where a film grows, even where the methods agree. A rule that we built on such steps called 22 of 50 published cases of selective deposition rightly (44%), where always saying “no selectivity” gets 25.", "The SiO₂ slab isn't in its lowest form. The values here count from the slab as it was prepared, unless they say otherwise."], "coverages": {"about": "An energy of adding is the equation's, for each molecule that was added since the row before, and is negative where that is favourable. Heights are those of each molecule's top atom above the clean face's four highest heavy atoms. The hidden share and the widest opening (a circle's diameter) are of the molecules' van der Waals spheres, seen from straight above. The spacing is the mean distance to the nearest molecule's foot. Charges are Bader's, for each molecule's largest fragment. All but the energies are r²SCAN+rVV10's.", "in_order": [{"molecules": 0, "per_nm2": 0.0, "protons_on_the_face": {"O–H": 6}, "dipole_e_Å": -0.49, "levels_from_the_vacuum_eV": {"highest_filled": -8.16, "lowest_empty": -1.93}}, {"molecules": 1, "per_nm2": 0.7, "energy_of_adding_eV": {"r²SCAN+rVV10": -0.14, "rev-vdW-DF2": -0.14, "optB88-vdW": -0.2, "HSE06-D3(BJ)": -0.17, "ωB97M-V": -0.16}, "bonds_to_the_face": {"O–Si": {"for_each_molecule": 1.0, "mean_Å": 1.66}}, "hydrogen_bonds": {"the face's O–H to its O": {"for_each_molecule": 1.0, "mean_Å": 1.7}}, "heights_Å": [2.2], "spacing_Å": 12.0, "hidden_share": 0.14, "widest_opening_Å": 11.4, "charge_e": -0.82, "protons_on_the_face": {"O–H": 5}, "dipole_e_Å": -0.47, "levels_from_the_vacuum_eV": {"highest_filled": -7.91, "lowest_empty": -1.93}}, {"molecules": 2, "per_nm2": 1.4, "bonds_to_the_face": {"O–Si": {"for_each_molecule": 1.0, "mean_Å": 1.66}}, "hydrogen_bonds": {"the face's O–H to its O": {"for_each_molecule": 0.5, "mean_Å": 1.7}}, "heights_Å": [1.4, 2.0], "spacing_Å": 6.9, "hidden_share": 0.29, "widest_opening_Å": 6.5, "charge_e": -0.83, "protons_on_the_face": {"O–H": 4}, "dipole_e_Å": -0.31, "levels_from_the_vacuum_eV": {"highest_filled": -6.91, "lowest_empty": -1.74}}, {"molecules": 3, "per_nm2": 2.1, "bonds_to_the_face": {"O–Si": {"for_each_molecule": 1.0, "mean_Å": 1.66}}, "hydrogen_bonds": {"the face's O–H to its O": {"for_each_molecule": 1.0, "mean_Å": 1.73}}, "heights_Å": [1.6, 2.0, 2.5], "spacing_Å": 3.5, "hidden_share": 0.4, "widest_opening_Å": 6.9, "charge_e": -0.82, "protons_on_the_face": {"O–H": 3}, "dipole_e_Å": -0.31, "levels_from_the_vacuum_eV": {"highest_filled": -6.98, "lowest_empty": -2.13}}, {"molecules": 4, "per_nm2": 2.8, "bonds_to_the_face": {"O–Si": {"for_each_molecule": 1.0, "mean_Å": 1.66}}, "hydrogen_bonds": {"the face's O–H to its O": {"for_each_molecule": 0.5, "mean_Å": 1.77}}, "heights_Å": [1.6, 2.0, 2.6, 3.1], "spacing_Å": 3.7, "hidden_share": 0.49, "widest_opening_Å": 5.1, "charge_e": -0.83, "protons_on_the_face": {"O–H": 2}, "dipole_e_Å": -0.02, "levels_from_the_vacuum_eV": {"highest_filled": -6.63, "lowest_empty": -1.45}}, {"molecules": 5, "per_nm2": 3.4, "is": "the full layer", "bonds_to_the_face": {"O–Si": {"for_each_molecule": 1.0, "mean_Å": 1.65}}, "hydrogen_bonds": {"the face's O–H to its O": {"for_each_molecule": 0.2, "mean_Å": 1.73}}, "heights_Å": [1.3, 1.6, 2.4, 2.4, 3.5], "spacing_Å": 3.8, "hidden_share": 0.6, "widest_opening_Å": 4.5, "charge_e": -0.83, "protons_on_the_face": {"O–H": 1}, "dipole_e_Å": -0.03, "levels_from_the_vacuum_eV": {"highest_filled": -6.75, "lowest_empty": -1.45}}, {"molecules": 6, "per_nm2": 4.1, "is": "one more than the full layer", "bonds_to_the_face": {"O–Si": {"for_each_molecule": 1.0, "mean_Å": 1.64}}, "heights_Å": [1.6, 1.6, 1.6, 1.7, 2.3, 2.3], "spacing_Å": 3.1, "hidden_share": 0.72, "widest_opening_Å": 3.3, "charge_e": -0.84, "dipole_e_Å": -0.38, "levels_from_the_vacuum_eV": {"highest_filled": -7.02, "lowest_empty": -1.74}}]}, "full_layer": {"criterion": "By our own criterion the layer is full once further molecules would each gain over 0.5 eV less than the first, on average. That is the least limit that we use.", "molecules": 5, "per_nm2": 3.4, "count_by_each_method_among_the_listed_coverages": {"r²SCAN+rVV10": 5, "rev-vdW-DF2": 5, "optB88-vdW": 5, "HSE06-D3(BJ)": 5, "ωB97M-V": 5}}, "values": [{"quantity": "the energy of adding the first molecule", "eV": {"r²SCAN+rVV10": -0.14, "rev-vdW-DF2": -0.14, "optB88-vdW": -0.2, "HSE06-D3(BJ)": -0.17, "ωB97M-V": -0.16}, "agreement": "The slab's 5 methods with dispersion agree on the sign, and span 0.06 eV, or 43% of r²SCAN+rVV10's value."}, {"quantity": "the mean energy of adding a molecule, up to the full layer", "eV": {"r²SCAN+rVV10": 0.09, "rev-vdW-DF2": 0.12, "optB88-vdW": 0.01, "HSE06-D3(BJ)": 0.08, "ωB97M-V": 0.03}, "agreement": "The slab's 5 methods with dispersion agree on the sign, and span 0.11 eV, or 122% of r²SCAN+rVV10's value."}], "structure": {"about": "The full layer as r²SCAN+rVV10 relaxed it, in Å, without the hydrogens on carbon. The vacuum lies along +z.", "cell_in_the_plane": [[12.05, 0.0], [-0.18, 12.04]], "molecules": ["C 5.19 5.51 14.84; C 6.13 5.64 16.00; O 7.41 6.01 15.68; O 5.84 5.50 17.15", "C 12.50 0.05 17.57; C 12.22 0.35 16.14; O 10.94 0.76 15.93; O 13.01 0.23 15.23", "C 7.21 2.76 18.48; C 7.95 2.95 17.20; O 7.15 2.83 16.12; O 9.13 3.21 17.10", "C 12.60 3.68 17.29; C 12.65 4.67 16.18; O 11.47 5.32 16.02; O 13.61 4.90 15.48", "C 8.66 9.53 16.49; C 7.60 10.55 16.22; O 7.16 10.48 14.93; O 7.16 11.34 17.01"], "atoms_of_the_face_that_they_are_bonded_to": "Si 5.89 11.38 14.38; Si 10.23 0.70 14.44; Si 8.54 5.72 14.53; Si 7.33 1.94 14.76; Si 11.28 6.52 14.89"}, "run_times": ["search for a layer's packing with the learned potential PET-MAD and D3(BJ), 7 runs (108 to 150 atoms): 1 to 535 s each on 32 vCPUs (AMD EPYC, Intel Xeon).", "r²SCAN+rVV10 relaxation, with the learned potential PET-MAD choosing the steps, 3 runs (101 to 121 atoms): 23 to 95 s each on 16 vCPUs (AMD EPYC).", "r²SCAN+rVV10 single point, with a search for lower electronic states, 9 runs (101 to 131 atoms): 44 to 63 s each on 16 vCPUs (AMD EPYC).", "anneals by molecular dynamics, and relaxations with a learned potential, and not DFT, 6 runs (106 to 131 atoms): 112 to 187 s each on one shared H100.", "r²SCAN+rVV10 start of a relaxation, with the learned potential PET-MAD choosing the steps, 30 runs (106 to 131 atoms): 26 to 123 s each on 16 vCPUs (AMD EPYC).", "r²SCAN+rVV10 relaxation of a molecule in the DFT code, with the learned potential PET-MAD choosing the steps, 2 runs (3 to 8 atoms): 15 to 28 s each on 8 vCPUs (AMD EPYC).", "r²SCAN+rVV10 single point of a molecule in the DFT code, with a search for lower electronic states, 2 runs (3 to 8 atoms): 15 to 28 s each on 8 vCPUs (AMD EPYC).", "search for a layer's weakest molecule with the learned potential PET-MAD and D3(BJ) (136 atoms): 72 s on 16 vCPUs (AMD EPYC).", "rev-vdW-DF2 single point, with a search for lower electronic states, 8 runs (101 to 131 atoms): 32 to 58 s each on 16 vCPUs (AMD EPYC).", "optB88-vdW single point, with a search for lower electronic states, 8 runs (101 to 131 atoms): 28 to 46 s each on 16 vCPUs (AMD EPYC).", "HSE06-D3(BJ) single point, with a search for lower electronic states, 8 runs (101 to 131 atoms): 14 to 21 s each on one H200.", "ωB97M-V single point, with a search for lower electronic states, 8 runs (101 to 131 atoms): 24 to 35 s each on one H200.", "rev-vdW-DF2 single point of a molecule in the DFT code, with a search for lower electronic states, 2 runs (3 to 8 atoms): 9 to 15 s each on 8 vCPUs (AMD EPYC).", "optB88-vdW single point of a molecule in the DFT code, with a search for lower electronic states, 2 runs (3 to 8 atoms): 8 to 16 s each on 8 vCPUs (AMD EPYC).", "HSE06-D3(BJ) single point of a molecule in the DFT code, with a search for lower electronic states, 2 runs (3 to 8 atoms): 9 to 19 s each on 8 vCPUs (AMD EPYC).", "ωB97M-V single point of a molecule in the DFT code, with a search for lower electronic states, 2 runs (3 to 8 atoms): 28 to 56 s each on 8 vCPUs (AMD EPYC)."]}